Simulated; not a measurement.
{"formula": "Ga2BiSb", "space_group": "I-42d", "property": "Mössbauer parameters", "of": {"nucleus": "121Sb"}, "method": {"name": "r²SCAN+rVV10", "program": "dft", "known_error": "In our tests its isomer shifts missed 16 measured ones by 0.5 mm/s on average, and its quadrupole couplings missed 83 measured ones of various elements, three of them Sb's, by 10% in the median."}, "notes": ["The parameters are for atoms at rest. Velocities are for the γ ray of 37.13 keV. The coupling is eQVzz, for the ground level's tabulated quadrupole moment Q of −543 mb (Stone, IAEA, INDC(NDS)-0833, 2021).", "The isomer shift is against InSb, from the density at the nucleus by a straight line that is fitted to the measured shifts of 16 sites. In our tests that line put InSb itself at +0.47 mm/s, and not at zero. How well it ranks similar crystals hasn't been tested.", "Spin–orbit coupling is left out, which can move the gradients at and beside Bi and Sb. In our tests it moved some heavy elements' by next to nothing, and Bi's in Bi₂Se₃ by over half."], "caution": "The crystal's structure or ground state is in some doubt; see the notes after the results.", "structure": {"cell": {"a": 6.214, "c": 12.401}, "sites": [["Ga", "8d", 0.2604, 0.25, 0.125], ["Bi", "4a", 0, 0, 0], ["Sb", "4b", 0, 0, 0.5]], "relaxed_in": "r²SCAN+rVV10", "starting_structure": "a calculated one from the Alexandria database"}, "values": {"sites": {"Sb": {"isomer_shift_mm_per_s": 0.52, "quadrupole_coupling_mm_per_s": -0.07, "Vzz_1e21_V_per_m2": 0.159, "asymmetry": 0, "Vzz_axis": "along c"}}}, "ground_state": {"method": "r²SCAN+rVV10", "program": "dft", "energy_above_hull_meV_per_atom": 6, "magnetic_order": "none"}, "notes_on_the_results": {"notes": ["By Löwdin's projections, Sb's valence shell holds 1.42 s and 3.34 p electrons, of which the p orbital along the axis of Vzz holds 1.11 electrons, and the two across it 1.11 each on average. These counts move charge from anions to cations, so they compare only between sites with like neighbours, and to about 0.03 electron. In our tests an imbalance of under 0.2 electron followed the gradient poorly. In a few test crystals an s electron was worth about −19 mm/s of shift, and a p electron +1.", "The remaining notes are on the crystal's structure and ground state.", "The ground state's bands, in r²SCAN+rVV10, touch or overlap only slightly, and that functional can close a real gap."]}, "run_times": {"this_property": ["r²SCAN+rVV10 single point with electric field gradients, 2 runs (8 atoms): 16 s (800 k-points) and 21 s (2,025 k-points) on 16 vCPUs (AMD EPYC).", "r²SCAN+rVV10 single point (8 atoms, 392 k-points): 36 s on 4 vCPUs (AMD EPYC).", "Together these used 12 vCPU-minutes."]}}